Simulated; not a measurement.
{"formula": "Zn3FeCr8Se16", "space_group": "R3m", "property": "refractive index and optical absorption", "method": {"name": "r²SCAN by independent particles, moved to HSE06's gap, without excitons, local fields, phonons or spin–orbit coupling", "program": "dft", "known_error": "We have no test on magnets, and in our tests on 54 other crystals with direct gaps over 1.2 eV, it missed the refractive index measured below the gap by 3% on average."}, "notes": ["HSE06 can open a false gap in a magnetic chalcogenide, pnictide or intermetallic compound of V, Cr, Fe, Co or Ni that is really a metal, or make a real gap far too wide: in one of our tests three times the measured one.", "The onsets share the error of HSE06's gap. In our tests on 44 magnetic insulators of 3d metals, HSE06 missed the measured gap, mostly an edge of absorption, by 0.7 eV on average, and was usually too wide.", "Coordinates of k are in the reciprocal axes of the conventional cell.", "The remaining notes are on the crystal's structure and ground state.", "r²SCAN's large moments can open a gap in a chalcogenide or pnictide of Fe, Co or Ni that is really a metal, as FeSe is, though a real gap may also be over twice as wide.", "r²SCAN can choose the wrong magnetic order, or give one to a crystal that really has none."], "caution": "Some of these results are doubtful; see the notes after them.", "structure": {"cell": {"a": 7.446, "c": 36.474}, "sites": [["Zn", "3a", 0, 0, 0], ["Zn", "3a", 0, 0, 0.125], ["Zn", "3a", 0, 0, 0.5001], ["Fe", "3a", 0, 0, 0.625], ["Cr", "3a", 0, 0, 0.3122], ["Cr", "3a", 0, 0, 0.8126], ["Cr", "9b", 0.1669, 0.8331, 0.3958], ["Cr", "9b", 0.1671, 0.8329, 0.896], ["Se", "3a", 0, 0, 0.1922], ["Se", "3a", 0, 0, 0.4328], ["Se", "3a", 0, 0, 0.692], ["Se", "3a", 0, 0, 0.9328], ["Se", "9b", 0.1541, 0.8459, 0.7693], ["Se", "9b", 0.155, 0.845, 0.2694], ["Se", "9b", 0.1795, 0.8205, 0.0223], ["Se", "9b", 0.1793, 0.8207, 0.5225]], "relaxed_in": "r²SCAN", "starting_structure": "a calculated one from the Materials Project"}, "values": {"refractive_index_at_long_wavelengths": 2.98, "electronic_permittivity": 8.88, "refractive_index_at_589_nm": 3.32, "refractive_index_at_589_nm_by_polarisation": {"across c": 3.32, "along c": 3.33}, "birefringence_at_long_wavelengths": 0.107, "birefringence_at_589_nm": 0.377, "abbe_number": null, "onset_of_direct_absorption_at_1_per_μm_eV": 1.42, "onset_above_band_gap_eV": 0.18, "onset_of_direct_absorption_at_10_per_μm_eV": 1.59, "direct_absorption_at_589_nm_per_μm": 3.2, "efficiency_of_an_ideal_solar_cell_0.5_μm_thick_by_direct_absorption_percent": 27.3}, "ground_state": {"method": "r²SCAN", "program": "dft", "energy_above_hull_meV_per_atom": 0, "magnetic_order": "ferrimagnetic"}, "notes_on_the_results": {"notes": ["Every transition is moved up by 1.13 eV, which makes the least direct gap 1.41 eV, as in HSE06. The band gap in HSE06 is 1.25 eV, and without phonons nothing is absorbed between the two. The calculated cell is nearly 2 copies of a smaller one, whose bands it folds together, so the least direct gap here may be an indirect gap of that smaller cell.", "The transition across r²SCAN's least direct gap, at the zone-boundary point k = (0, 0.5, 1) in this cell's folded zone, is weak: its Kane energy 2|p|²/m is 0.23 eV, as a mean over polarisations (0.28 across c and 0.15 along c). The first transition at that point whose mean Kane energy is 1 eV or more lies 1.50 eV higher.", "Some polarisation reaches 1 per μm at 1.41 eV, and at 1.57 eV all of them do, a spread of 0.16 eV. By axis, it is first reached at 1.42 eV across c and 1.45 eV along c.", "Up to 8 eV, the mean ε₂, smoothed by 0.1 eV, has peaks of 3.0 at 1.6 eV, 3.4 at 2.4 eV, 10 at 4.4 eV and 11 at 5.3 eV.", "Light of 589 nm lies above the direct gap, so the index there is the real part of a complex one, which we haven't tested and which can change fast with the wavelength. The mean index rises by 0.1313 from 656 to 486 nm, for an Abbe number of 17.7, which doesn't count, since the crystal absorbs at or near those wavelengths.", "Sunlight (AM1.5G) offers 37.6 mA/cm² above the band gap of 1.25 eV, of which a film 500 nm thick on a mirror, with no reflection at its front, absorbs 31.3 by direct transitions. With only the radiative loss of a perfect absorber with that gap, a film's efficiency would be 27.3%. That is as uncertain as the absorption near the edge.", "The shift exceeds the gap that it corrects, so the strength of the absorption near the edge is uncertain. Where that absorption is strong, the index is uncertain too, even at long wavelengths. In a magnet one shift for all transitions is crude, and those within an ion's own shell, which colour many such crystals, are missing. Its magnetic order, with its orbitals, has less symmetry than the given structure, and so adds to any difference between polarisations. Domains, or warmth, would average that part out.", "The order of its spins splits polarisations that the given structure makes alike, so the spread of the onsets is unsure, and the birefringence may owe something to that order."]}, "run_times": {"this_property": ["HSE06 single point with band energies (28 atoms, 15 k-points, bands at 6 k-points, spin-polarised): 3.2 min on 32 vCPUs (AMD EPYC).", "r²SCAN single point with independent-particle optics (28 atoms, 196 k-points, 376 bands, k·p interpolation between the k-points, spin-polarised): 8.5 min on 16 vCPUs (AMD EPYC).", "r²SCAN single point with independent-particle optics (28 atoms, 196 k-points, 1 k-point for the optics, 79 empty bands, spin-polarised): 14 min on 16 vCPUs (AMD EPYC).", "Together these used 7.8 vCPU-hours."]}}